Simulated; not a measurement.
{"material": "amorphous Si₈₅B₈Zr₇ oxynitride with 37% N", "family": "silicate glasses and oxynitrides", "design": {"base": "Si", "second": "B", "second_percent": 8, "third": "Zr", "third_percent": 7, "fourth": null, "fourth_percent": 0, "nitrogen": 37}, "nominal_atomic_percent": {"B": 3.01, "N": 23.06, "O": 39.26, "Si": 32.03, "Zr": 2.64}, "method": "One cell of this glass, which learned potentials quenched from the melt and DFT then relaxed. One cell's values scatter about the glass's. Springs kept the hot anions from pairing. So fast a quench leaves more disorder than a real glass has, and the composition may really crystallise or unmix. VASP then calculated the cells in r²SCAN+rVV10 at one k-point, without spin. A cell counts as relaxed if no force is over 0.15 eV/Å. A learned potential proposes how the ions follow a strain or a field, and directions in which it slides are pinned. That can leave one cell's modulus a fifth too high. The moduli are Voigt's averages, an upper bound. Neighbours are counted within 1.32 times the cation's usual distance to its three nearest anions, and their means are over the cations. The mean bond length averages each kind of bond's median. The formation energy is from the elements' crystals and molecules, whose runs had their own cutoff and k-meshes, with no correction. The electrons' responses are plain r²SCAN's. The spectrum is of independent electrons on a finer mesh, with the empty bands raised by HSE06's shift. Tauc's line is fitted where α is 30,000 to 200,000 per cm, and no gap is given where it ends well below the cells' lowest transitions. The index is at 633 nm, from ε∞ in a finite field, with that spectrum's dispersion.", "check_against_measurements": {"summary": "Against measurements on dense films and bulk glasses of oxides and oxynitrides, this method's mean error, and its root-mean-square error in a change, were: density 1% low and 5% (45 cases); Young's modulus 18% low and 21% (29 cases); index 1% high and 3% (34 cases); dielectric constant κ 3% low and 37% (76 cases); Tauc gap 13% low and 23% (31 cases, and 1 with no value). Over amorphous materials of all sorts, they were 1% high and 2% for 50 bond lengths, and 1% high and 13% for 53 coordination numbers. No formation energy or thermal conductivity was compared.", "properties": {"density": {"bar": "met", "least_change_taken_as_resolved": "12%"}, "Young's modulus": {"bar": "missed, with an error in a change of 21% (23% among films), against a bar of 11% and 64% for predicting no change", "least_change_taken_as_resolved": "26%"}, "refractive index": {"bar": "missed, with an error in a change of 4.1% among films, against a bar of 3.5% and 19% for predicting no change", "least_change_taken_as_resolved": "7%"}, "dielectric constant κ": {"bar": "missed, with an error in a change of 37% (45% among films), against a bar of 15% and 90% for predicting no change", "least_change_taken_as_resolved": "57%"}, "Tauc gap": {"bar": "missed, with an error in a change of 23%, against a bar of 9% and 39% for predicting no change", "least_change_taken_as_resolved": "26%"}, "mean bond length": {"bar": "missed, with an error in a change of 2.7% among films, against a bar of 2% and 22% for predicting no change", "least_change_taken_as_resolved": "4%"}, "mean coordination number": {"bar": "missed, with an error in a change of 13% (15% among films), against a bar of 10% and 69% for predicting no change", "least_change_taken_as_resolved": "17%"}}}, "caution": "Some of these results are doubtful; see the notes after them.", "atoms_in_the_cell": {"B": 3, "N": 23, "O": 40, "Si": 32, "Zr": 3}, "density_g_per_cm3": 2.609, "youngs_modulus_gpa": 98.194, "mean_coordination": 3.974, "mean_bond_length_angstrom": 1.697, "formation_energy_ev_per_atom": -2.169, "static_dielectric_constant": 5.49, "refractive_index": 1.688, "tauc_gap_ev": 4.077, "bulk_modulus_gpa": 67.733, "shear_modulus_gpa": 39.016, "electronic_dielectric_constant": 2.785, "hse06_gap_between_levels_at_gamma_ev": 3.303, "failures": [], "structure_from_the_learned_potential": {"cubic_cell_side_angstrom": 11.137, "positions_angstrom": {"B": [[6.719, 5.66, 4.489], [1.248, 3.381, 3.054], [3.245, 2.479, 3.825]], "N": [[10.016, 0.494, 3.301], [8.593, 3.075, 2.769], [8.34, 6.609, 1.45], [2.549, 0.791, 7.231], [2.987, 6.598, 8.814], [5.464, 0.094, 8.35], [7.311, 5.23, 7.892], [2.141, 2.098, 3.019], [4.89, 4.234, 10.155], [7.254, 2.294, 8.121], [0.715, 4.135, 4.054], [8.081, 5.157, 4.656], [5.589, 9.397, 5.837], [1.196, 3.665, 1.619], [10.474, 5.285, 6.209], [3.473, 1.863, 9.176], [5.003, 8.01, 3.492], [1.523, 6.047, 0.148], [7.057, 0.247, 6.086], [10.422, 4.109, 10.948], [9.769, 7.23, 3.963], [6.179, 6.557, 5.506], [7.675, 3.957, 10.412]], "O": [[0.943, 9.787, 3.239], [6.107, 10.567, 3.29], [0.728, 2.341, 9.042], [3.109, 2.233, 5.145], [5.948, 5.222, 3.466], [9.55, 1.794, 9.818], [9.654, 6.688, 8.539], [8.503, 8.422, 10.448], [8.617, 1.133, 0.995], [9.617, 3.934, 8.454], [3.423, 2.52, 0.557], [6.037, 3.873, 1.378], [0.959, 0.48, 5.104], [1.432, 9.589, 0.644], [10.67, 8.172, 1.664], [7.088, 2.781, 5.213], [10.356, 9.7, 5.196], [0.634, 5.342, 8.607], [3.954, 7.237, 0.345], [7.321, 9.218, 7.93], [1.45, 11.002, 9.538], [4.38, 3.136, 3.366], [6.665, 8.813, 1.307], [7.759, 0.052, 9.884], [0.845, 2.785, 6.412], [1.134, 1.095, 0.637], [2.086, 7.579, 2.263], [10.511, 5.522, 1.914], [8.878, 7.533, 6.163], [3.665, 7.49, 6.047], [5.055, 2.07, 6.702], [9.65, 2.988, 5.3], [3.693, 5.309, 1.969], [5.408, 7.055, 8.023], [10.318, 10.667, 10.871], [7.907, 9.291, 4.351], [6.009, 1.84, 10.567], [4.486, 5.112, 6.994], [6.638, 6.944, 10.464], [2.336, 4.124, 9.865]], "Si": [[8.371, 3.46, 4.447], [7.588, 7.739, 0.446], [3.568, 3.169, 10.201], [2.819, 6.533, 1.263], [5.052, 7.886, 5.165], [6.668, 1.881, 6.487], [11.123, 10.758, 4.163], [9.259, 8.581, 4.913], [0.433, 4.868, 0.808], [4.928, 4.389, 2.536], [6.284, 10.211, 7.203], [0.798, 10.845, 11.007], [1.908, 1.226, 8.777], [4.174, 1.204, 7.761], [7.85, 3.83, 8.683], [6.023, 5.752, 7.005], [5.903, 9.055, 2.689], [10.536, 3.032, 9.645], [9.804, 6.971, 2.291], [9.335, 6.167, 5.268], [6.688, 10.299, 4.825], [2.04, 2.234, 1.353], [6.627, 1.056, 9.265], [1.831, 1.568, 5.888], [6.151, 3.43, 10.937], [1.843, 5.638, 9.616], [9.181, 1.524, 2.455], [11.1, 3.773, 5.442], [1.01, 8.786, 1.992], [9.076, 0.535, 10.694], [3.805, 6.582, 7.371], [10.36, 5.428, 7.883]], "Zr": [[7.895, 7.53, 8.735], [4.797, 6.287, 10.01], [8.667, 4.486, 1.052]]}}, "structure_relaxed_by_dft": {"cubic_cell_side_angstrom": 11.132, "positions_angstrom": {"B": [[6.733, 5.68, 4.469], [1.243, 3.391, 3.06], [3.274, 2.5, 3.848]], "N": [[9.993, 0.462, 3.286], [8.583, 3.064, 2.771], [8.329, 6.619, 1.448], [2.546, 0.798, 7.228], [2.985, 6.577, 8.812], [5.454, 0.095, 8.34], [7.316, 5.213, 7.869], [2.182, 2.136, 3.024], [4.901, 4.233, 10.137], [7.261, 2.279, 8.11], [0.703, 4.137, 4.059], [8.093, 5.166, 4.65], [5.583, 9.38, 5.82], [1.15, 3.64, 1.617], [10.479, 5.283, 6.217], [3.473, 1.873, 9.172], [4.961, 8.005, 3.476], [1.511, 6.044, 0.162], [7.023, 0.258, 6.059], [10.392, 4.129, 10.933], [9.765, 7.235, 3.968], [6.176, 6.553, 5.49], [7.683, 3.958, 10.399]], "O": [[0.946, 9.788, 3.239], [6.105, 10.54, 3.27], [0.729, 2.345, 9.062], [3.105, 2.271, 5.168], [5.979, 5.246, 3.425], [9.542, 1.79, 9.825], [9.637, 6.646, 8.583], [8.482, 8.433, 10.42], [8.599, 1.113, 0.994], [9.612, 3.914, 8.439], [3.434, 2.529, 0.565], [6.044, 3.866, 1.368], [0.963, 0.508, 5.082], [1.449, 9.574, 0.645], [10.667, 8.171, 1.66], [7.078, 2.809, 5.215], [10.37, 9.704, 5.212], [0.636, 5.307, 8.612], [3.948, 7.232, 0.345], [7.327, 9.24, 7.906], [1.46, 11.002, 9.539], [4.422, 3.143, 3.395], [6.627, 8.798, 1.273], [7.758, 0.037, 9.871], [0.832, 2.783, 6.439], [1.158, 1.081, 0.661], [2.083, 7.567, 2.278], [10.485, 5.518, 1.917], [8.898, 7.533, 6.188], [3.648, 7.477, 6.037], [5.051, 2.08, 6.709], [9.642, 2.985, 5.308], [3.694, 5.299, 1.977], [5.41, 7.053, 8.008], [10.325, 10.661, 10.879], [7.924, 9.294, 4.375], [6.018, 1.835, 10.553], [4.485, 5.106, 6.987], [6.65, 6.911, 10.436], [2.338, 4.125, 9.892]], "Si": [[8.37, 3.468, 4.445], [7.578, 7.733, 0.426], [3.579, 3.173, 10.201], [2.816, 6.524, 1.272], [5.028, 7.875, 5.149], [6.666, 1.888, 6.477], [11.118, 10.757, 4.166], [9.271, 8.583, 4.932], [0.412, 4.861, 0.811], [4.946, 4.391, 2.538], [6.267, 10.209, 7.182], [0.81, 10.836, 11.01], [1.908, 1.236, 8.776], [4.168, 1.208, 7.758], [7.846, 3.821, 8.669], [6.025, 5.742, 6.989], [5.855, 9.04, 2.653], [10.522, 3.033, 9.649], [9.79, 6.976, 2.291], [9.345, 6.167, 5.275], [6.684, 10.285, 4.809], [2.051, 2.242, 1.361], [6.631, 1.045, 9.25], [1.825, 1.584, 5.895], [6.158, 3.427, 10.918], [1.836, 5.634, 9.624], [9.15, 1.503, 2.46], [11.095, 3.769, 5.447], [1.015, 8.778, 1.997], [9.071, 0.52, 10.686], [3.791, 6.573, 7.363], [10.357, 5.413, 7.889]], "Zr": [[7.896, 7.54, 8.695], [4.792, 6.288, 10.002], [8.644, 4.49, 1.058]]}}, "notes_on_the_results": {"known_limit": "Over the 6 cells of amorphous Si₈₅B₈Zr₇ oxynitride with 37% N, 3 of the 18 B atoms have only two neighbours. The learned potential's fast quench often leaves such atoms, so boron's coordination here, and the properties that depend on it, needn't be a real glass's."}, "run_times": ["melt and quench on the learned potential PET-MAD-S 1.6 (with VASP's single points, to correct its pressure), 6 runs (98 to 101 atoms): 6,243 to 6,964 s each on 4 vCPUs (AMD EPYC).", "r²SCAN+rVV10 relaxation in VASP, 6 runs (98 to 101 atoms): 185 to 614 s each on 16 vCPUs (AMD EPYC, Intel Xeon).", "r²SCAN response to a field in VASP, 4 runs (98 to 101 atoms): 1,007 to 1,824 s each on 16 vCPUs (AMD EPYC, Intel Xeon).", "r²SCAN+rVV10 force constants in VASP, 4 runs (98 to 101 atoms): 478 to 560 s each on 16 vCPUs (AMD EPYC, Intel Xeon).", "r²SCAN+rVV10 elastic constants in VASP, 6 runs (98 to 101 atoms): 780 to 989 s each on 16 vCPUs (AMD EPYC, Intel Xeon).", "HSE06 levels in VASP, 4 runs (98 to 101 atoms): 125 to 198 s each on 16 vCPUs (AMD EPYC).", "r²SCAN optical spectrum in VASP, 4 runs (98 to 101 atoms): 435 to 600 s each on 16 vCPUs (AMD EPYC, Intel Xeon).", "r²SCAN response to a field in VASP (again, by damped steps, as the Born charges had missed their sum rule) (98 atoms): 3,623 s on 16 vCPUs (AMD EPYC)."]}